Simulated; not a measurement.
{"formula": "Ti3Hg", "space_group": "Pm-3n", "property": "plasma frequency and Fermi velocity", "method": {"name": "r²SCAN", "program": "The DFT code and BoltzTraP2 26.3.1", "known_error": "In our tests on 28 metals, its plasma frequencies missed the measured ones by 13% in the median and were mostly too high, most of all in the magnets Fe and FeSn, at 1.7 and 2.6 times the measured."}, "notes": ["BoltzTraP2 interpolated the bands from 1255 irreducible k-points. The sums over the Fermi surface are at 300 K, without spin–orbit coupling, averaged over magnetic domains. The plasma frequency is Drude's, unscreened. All electrons are taken to have one mean free path λ, which isn't calculated. Correlations that make electrons heavier are left out.", "These are the figures of the magnetic order that is given, and can change much with that order."], "caution": "The crystal's structure or ground state is in some doubt; see the notes after the results.", "values": {"plasma_frequency_eV": 2.27, "rms_fermi_velocity_1e5_m_per_s": 1.94, "resistivity_times_mean_free_path_1e-16_ohm_m2": 19.7}, "structure": {"cell": {"a": 5.175}, "sites": [["Ti", "6c", 0.25, 0, 0.5], ["Hg", "2a", 0, 0, 0]], "relaxed_in": "r²SCAN", "starting_structure": "a measured one from the Crystallography Open Database"}, "ground_state": {"method": "r²SCAN", "program": "dft", "energy_above_hull_meV_per_atom": 0, "magnetic_order": "antiferromagnetic"}, "notes_on_the_results": {"notes": ["On their own k-mesh, these sums have 0.91 states per eV and atom at the Fermi level.", "The remaining notes are on the crystal's structure and ground state.", "DFT often gives a metal weak moments that the real one lacks, so this one's may not be real."]}, "run_times": {"this_property": ["r²SCAN single point with band energies, 10 runs (16 atoms, 432 k-points, spin-polarised): from 25 s (bands at 42 k-points) to 91 s (bands at 495 k-points) on 16 vCPUs (AMD EPYC), summing to 11 min.", "BoltzTraP2, band interpolation and Boltzmann transport, 5 runs (16 atoms): from 5 s (28 bands, 42 irreducible k-points) to 23 s (30 bands, 1,255 irreducible k-points) on 4 vCPUs (AMD EPYC), summing to 51 s.", "Together these used 2.9 vCPU-hours."]}}